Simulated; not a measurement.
{"title": "A matched pair for the selective deposition of Ru: Ru(tmm)(CO)₃, with no inhibitor, on Ru(0001) and on GaN", "precursor": "Ru(tmm)(CO)₃ [tricarbonyl(trimethylenemethane)ruthenium]", "co-reactant": "H₂ [hydrogen]", "series": ["Selective deposition: each precursor, with no inhibitor, on two surfaces. The first is bare Ru(0001), and the second is GaN(0001), with OH on three in four of the top Ga atoms and H₂O on the rest", "Selective deposition: Ru(tmm)(CO)₃ [tricarbonyl(trimethylenemethane)ruthenium], with no inhibitor, on two surfaces. The first is bare Ru(0001), and the second is each member in turn"], "method": "Plane-wave PAW DFT, on periodic slabs. Learned potentials quenched any glass and proposed the poses and paths, and r²SCAN+rVV10 refined the lowest, so it gives the structures, bond lengths and charges. The other functionals' energies are single points on those structures, with hybrids only where the slab has a gap. A lower pose or path may exist, and only a few sorts of first reaction were searched.", "known_errors": "Such calculations failed our test of whether they predict a measured selectivity. A kinetic rule, which we fixed beforehand, turned their energies into a call of growth on one surface, on the other, or with no selectivity. It was right for 22 of 50 published cases (44%), where always saying “no selectivity” is right for 25. Of the 25 selective cases it got 6 and had 3 backwards, and it called 9 of the other 25 selective. Where all the functionals agreed it was right for 19 of 38. On 24 further cases it got 11, as does that same guess. This tests the slabs, the energies and that rule together, and says nothing of any one energy's accuracy. The simpler comparisons of rates that are given here weren't tested themselves, and neither they nor the methods' agreement should be read as a forecast of whether or where a film grows. Each surface is one small, ideal patch, which is taken to stay as it is. A rate is that of the most reactive site that was found, however scarce, so a face with few such sites can seem as reactive as one with many. Steps, grain boundaries, dirt, later reactions, the precursor's decomposition in the gas and the growth of nuclei are left out, so a ratio of first steps' rates isn't a film's selectivity. This method's transition states missed our check against measurements: r²SCAN+rVV10 put 18 of 19, mostly of small molecules on silicon and metals, lower against the gas than experiments do, and was off by 0.38 eV on average (76% of their mean size, or 3.7 decades in a rate at 250 °C), and rev-vdW-DF2 by 0.30 eV (59%). A second check judged r²SCAN+rVV10's mean errors by pass marks that we fixed beforehand. Its measurements are mostly of small molecules, and its desorptions mostly of weakly bound ones, near 200 K. The 55 free-energy barriers to desorption from metals were 22% off, mostly too high, which passes, but is no better than guessing one value for all (rev-vdW-DF2 was 30% off, mostly too low, and misses). Without Au and Ag r²SCAN+rVV10's error is 32%, which would miss. The 31 on bare oxides and graphite were 18% off, which passes (rev-vdW-DF2 was 29% off, and misses). The 20 prefactors of desorption were 1.5 decades off, mostly too high, which only just passes, but is no better than guessing one value for all. The 16 free-energy barriers to a first reaction on metals were 26% off, mostly too low, which misses (rev-vdW-DF2 was 26% off, mostly too low, and misses). The 14 free-energy barriers to a layer's decomposition on metals were 51% off, mostly too high, which misses, and is no better than guessing one value for all (rev-vdW-DF2 was 50% off, and misses). The worst was four times too high, in a perfect layer that left its fragments no free site, and 3 more layers gave no value. The 10 chances that a precursor reacts at a collision were 4.2 decades off, too high in 8, which misses, and is no better than guessing one value for all (rev-vdW-DF2 was 4.0 decades off, too high in 8, and misses). About half of those references are our estimates from the dose that saturates a face, whereas the calculation is for its best site. The 12 chances that H₂ or CH₄ reacts at a collision with a metal were 1.6 decades off, too high in 12, which passes (rev-vdW-DF2 was 1.0 decades off, too high in 10, and passes). The 43 full layers' densities were 27% off, which misses. On metals the outcome was right for 42 of 43 molecules that react on heating, and 18 of 27 that leave whole, which misses. Another 5 of its slowest cases hadn't ended. No rate was checked for a precursor of Mo, Ru or Hf, on a native oxide, or for any precursor on a layer. The GaN slab isn't in its lowest form. The values here count from the slab as it was prepared, unless they say otherwise.", "definitions": "Energies are electronic ones, in eV, with no zero-point term. A binding energy, a top and a reaction energy count from the surface and the molecule apart, and are negative where they lie lower. A reaction's top is its highest saddle, or what stands in for one, and its products may lie higher still. Its barrier is that top above the whole molecule's bound state, as it's given. No barrier was searched between that state and the gas or a path's start, so the desorption barrier is taken as the binding's size. A reaction's values are those of the site where its path was followed, and its product may lie lower at another. A table of the fastest reaction's rates takes each method's own fastest at each temperature. A star marks what is bound to the surface, and ·H a molecule or ligand that has taken up a hydrogen.", "rates": {"about": "Rates are by transition-state theory, from each named method's energies on r²SCAN+rVV10's structures, with a value for each temperature. The spread is the range of the methods' logarithms. rev-vdW-DF2 and optB88-vdW are close kin, so their agreement shows little. Gases are ideal, with their translation, rigid rotation, symmetry number and spin. Calculated vibrations are r²SCAN+rVV10's harmonic ones, of the whole molecule and of the surface's light atoms that it engages. A small imaginary one counts as real, and any under 50 cm⁻¹ is raised to that. Estimated vibrations come from a rule of ours, which turns a gas's rigid motions into soft vibrations and is fitted to calculated ones, so their prefactors are only typical ones. On 919 calculated states, most of them outside that fit, it misses the free energy's thermal part by 12% on average (about 13-fold in a rate at 280 °C), and by far more with bulky ligands, so it's shifted to match a like calculated state where there is one. Every site is taken to cover 0.2 nm², to match the calculated one, to ignore its neighbours and to trap each molecule that strikes it while it's empty. Desorption follows from that by detailed balance. “At once” marks a constant over kT/h, about 10¹³ s⁻¹, where this theory fails and no spread is given. A reaction's rate is how fast an unreacted site is converted for good, if that were its only reaction. A product can fall back until its by-product leaves, or until a further step uses it up, which is assumed to take a second. Only the time that a site spends unreacted is counted, so a rate can exceed that step's. An H atom that splits off an arriving molecule on a metal is assumed not to return. The rate includes the wait for a molecule, so it can't exceed the collisions, and methods that all reach that limit may still differ on the barrier. Tunnelling, other conformers and a weakly bound molecule's free gliding are left out, so the spread isn't the whole error. These are single steps on an ideal face, and not rates of growth.", "celsius": [150, 250, 350], "pressures_Pa": {"precursor": 10, "co-reactant": 100}}, "surfaces": {"Ru(0001)": {"is": "bare Ru(0001)", "work_function_eV": {"r²SCAN+rVV10": 5.15}}, "GaN": {"is": "GaN(0001), with OH on three in four of the top Ga atoms and H₂O on the rest", "note": "The slab is undoped, so the field of the crystal's spontaneous polarisation isn't screened by carriers.", "slab's_band_edges_from_the_vacuum_eV": {"r²SCAN+rVV10": {"highest_filled": -6.6, "lowest_empty": -3.56}, "HSE06-D3(BJ)": {"highest_filled": -7.2, "lowest_empty": -3.44}}}}, "precursor_on_the_clean_surfaces": {"Ru(0001)": {"cell": "1.01 nm², 64 atoms before the gas, 3×3 k-points and 540 eV", "doubts": ["Some of these results are doubtful; see the notes after them."], "whole_molecule": {"held_by": "10 bonds between its C and the face's Ru, 3 bonds between its Ru and the face's Ru and 1 bond between its O and the face's Ru", "shortest_distances_Å": {"its C to the face's Ru": 2.0, "its Ru to the face's Ru": 2.66, "its O to the face's Ru": 2.19}, "its_most_stretched_bond": "Ru–C, by 61%", "bader_charge_of_the_bound_molecule_e": -1.39, "binding_energy_eV": {"r²SCAN+rVV10": -4.17, "rev-vdW-DF2": -3.54, "optB88-vdW": -3.2, "spread": "0.97 eV (23%)"}, "vibrations": "calculated", "desorption": {"log10_prefactor_per_second_at_250_C": 18.9, "log10_rate_constant_per_second": {"r²SCAN+rVV10": [-32.3, -22.5, -15.8], "rev-vdW-DF2": [-24.7, -16.3, -10.7], "optB88-vdW": [-20.7, -13.1, -8.0], "spread": [11.6, 9.4, 7.8]}}}, "fastest_reaction_by_r²SCAN+rVV10_at_250_C": {"equation": "Ru(tmm)(CO)₃ → C₇H₅O₃Ru* + H*, by C–H scission", "doubts": ["Its top is the highest structure on the lowest way through all that DFT's search calculated, and may be no true saddle.", "Some of these results are doubtful; see the notes after them."], "sort": "scission of one of its C–H bonds", "lengths_at_its_top_Å": {"C–H, parting": 1.57}, "bader_charge_of_the_gas's_atoms_at_its_end_e": -1.74, "barrier_eV": {"r²SCAN+rVV10": 0.26, "rev-vdW-DF2": 0.26, "optB88-vdW": 0.31, "spread": "0.05 eV (19%)"}, "top_eV": {"r²SCAN+rVV10": -3.91, "rev-vdW-DF2": -3.27, "optB88-vdW": -2.89, "spread": "1.02 eV (26%)"}, "vibrations": "calculated", "log10_prefactor_per_second_at_250_C": 13.1, "notes_on_the_results": {"doubts": ["An approximate top stands in for its transition state, so its rate is rough."]}}, "other_reactions": [{"equation": "Ru(tmm)(CO)₃ → Ru(tmm)(CO)₂* + CO*", "doubts": ["Some of these results are doubtful; see the notes after them."], "r²SCAN+rVV10": {"top_eV": -3.94}, "notes_on_the_results": {"doubts": ["At 250 °C its product mostly falls back.", "Its top has no imaginary vibration among the atoms that were moved, so it's very flat, or needs more of the face to move.", "Its reaction energy is that of a lower form of the product, to which no way was calculated."]}}], "notes_on_the_results": {"doubts": ["The bound molecule has a bond far longer than in the gas (Ru–C, by 61%), so it's only loosely called whole. Its binding, and the barriers that count from it, are those of a molecule that has already opened or partly come apart."]}}}, "co_reactant_on_the_clean_surface": {"Ru(0001)": {"cell": "1.01 nm², 64 atoms before the gas, 3×3 k-points and 510 eV", "doubts": ["Some of these results are doubtful; see the notes after them."], "whole_molecule": {"held_by": "2 bonds between its H and the face's Ru", "shortest_distances_Å": {"its H to the face's Ru": 1.7}, "its_most_stretched_bond": "H–H, by 28%", "bader_charge_of_the_bound_molecule_e": -0.07, "binding_energy_eV": {"r²SCAN+rVV10": -0.68, "rev-vdW-DF2": -0.51, "optB88-vdW": -0.43, "spread": "0.25 eV (37%)"}, "vibrations": "calculated", "desorption": {"log10_prefactor_per_second_at_250_C": 14.7, "log10_rate_constant_per_second": {"r²SCAN+rVV10": [7.1, 8.5, 9.5], "rev-vdW-DF2": [9.1, 10.2, 10.9], "optB88-vdW": [10.1, 11.0, 11.6], "spread": [3.0, 2.5, 2.1]}}}, "fastest_reaction_by_r²SCAN+rVV10_at_250_C": {"equation": "H₂ → H* + H*", "doubts": ["Some of these results are doubtful; see the notes after them."], "sort": "scission of its H–H bond", "lengths_at_its_top_Å": {"H–H, parting": 1.17}, "bader_charge_of_the_gas's_atoms_at_its_end_e": -0.56, "barrier_eV": {"r²SCAN+rVV10": 0.02, "rev-vdW-DF2": 0.03, "optB88-vdW": 0.04, "spread": "0.02 eV"}, "top_eV": {"r²SCAN+rVV10": -0.66, "rev-vdW-DF2": -0.48, "optB88-vdW": -0.38, "spread": "0.28 eV (42%)"}, "reaction_energy_eV": {"r²SCAN+rVV10": -1.38, "rev-vdW-DF2": -1.17, "optB88-vdW": -1.04, "spread": "0.34 eV (25%)"}, "vibrations": "calculated", "notes_on_the_results": {"doubts": ["By r²SCAN+rVV10 at 250 °C its H could return within a second, so its rate holds only if that H is carried off."]}}, "log10_rate_of_the_fastest_reaction_per_site_per_second": {"r²SCAN+rVV10": [6.3, 6.2, 6.2], "rev-vdW-DF2": [6.3, 6.2, 6.2], "optB88-vdW": [6.3, 6.2, 6.2], "spread": [0.0, 0.0, 0.0]}, "notes_on_the_results": {"doubts": ["The bound molecule has a bond far longer than in the gas (H–H, by 28%), so it's only loosely called whole."]}}}, "comparison": {"about": "These are calculated steps on ideal slabs, and no forecast of whether or where a film grows, even where the methods agree. A rule that we built on such steps called 22 of 50 published cases of selective deposition rightly (44%), where always saying “no selectivity” gets 25. What follows comes from the same states as the rates above. The precursor's uptake is how often an empty site gains it for at least a second. Where the bound molecule stays that long, every collision is assumed to count, less any that a calculated saddle before that state turns back. Otherwise it's the collisions times the chance of its likeliest reaction that leaves its central atom there. It has a range where a product can fall back or carry that atom off, or where the whole molecule, if it ignored its neighbours, would fill most sites but leaves within a second, as the further step that uses that state up takes a second or no time. Where r²SCAN+rVV10 has a by-product leave within that second, its calculated exit is the further step, and gives no range.", "log10_of_the_precursor's_uptake_on_Ru(0001)_over_that_on_GaN": {"rev-vdW-DF2": ["16.5 to 20.5", "14.3 to 17.3", "12.8 to 15.1"], "optB88-vdW": ["13.3 to 16.9", "11.7 to 14.5", "10.6 to 12.7"]}, "at_250_C": "By r²SCAN+rVV10, on Ru(0001) the precursor binds by 4.2 eV and stays, and is assumed to be taken up at every collision, which is an upper limit, as any barrier on its way in is left out. On Ru(0001) its bound state already has a bond far longer than in the gas, and so is partly reacted. On GaN the precursor is taken up by reacting (Ru(tmm)(CO)₃ → Ru(tmm)(CO)₂* + CO), at under 10^-10 s⁻¹, or at about 10^-8 s⁻¹ if the product of another path (O–H* + Ru(tmm)(CO)₃ → O–Ru(CO)₃(tmm·H)*), which can fall back, is used up at once. Its calculated uptake is at least tenfold faster on Ru(0001) by all 3 methods."}}